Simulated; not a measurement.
{"formula": "Ca3WO6", "space_group": "P2_1/c", "property": "Seebeck coefficient against doping and temperature", "of": {"carriers": "holes"}, "method": {"name": "Boltzmann equation at a constant relaxation time, on HSE06's bands with spin–orbit coupling, as our own script fitted them to its levels and r²SCAN's", "program": "The DFT code and BoltzTraP2 26.3.1", "known_error": "In our only tests with gaps over 1 eV in r²SCAN, on three oxides and TiCoSb, whose gaps reach 2.2 eV, it fell short of all 14 measured coefficients, typically by a third."}, "notes": ["BoltzTraP2 interpolated the bands from 179 k-points that symmetry leaves distinct, and misses further points near the edges by about 2 meV.", "Each mass is that of one parabolic band with as many holes and the same conductivity or Seebeck coefficient.", "The values without an axis are for grains of all orientations side by side. In so low a symmetry the axes are the conductivity's principal ones, which are found anew at each doping and temperature.", "While one sign of carrier conducts, the coefficient depends on how the relaxation time changes with energy, and not on its length. The second set of values has scattering in proportion to the density of states, which in doped crystals missed measurements by more, nearly always falling short, and sometimes had the wrong sign.", "Doping only moves the Fermi level in the static crystal's bands, which is crude at 10²¹ per cm³. Phonon drag and polarons are left out, and whether the crystal can be so doped or so heated isn't calculated.", "The remaining notes are on the crystal's structure and ground state.", "A real form can lie above another if it is made at high pressure or temperature. DFT can also misrank two forms, as r²SCAN puts rutile above anatase, and hcp Co above bcc.", "In a wide-gap oxide of Ti, V, Nb, Ta, Mo or W, the gap in r²SCAN is typically 0 to 15% below the measured edge of absorption, by our tests."], "caution": "Some of these results are doubtful; see the notes after them.", "values": {"net_doping_per_cm3": [1e+18, 1e+19, 1e+20, 1e+21], "seebeck_coefficient_microvolt_per_K": {"300 K": [783, 585, 388, 196], "600 K": [835, 636, 438, 238], "900 K": [860, 662, 464, 264]}, "seebeck_coefficient_with_scattering_by_density_of_states_microvolt_per_K": {"300 K": [715, 517, 322, 151], "600 K": [813, 614, 417, 224], "900 K": [850, 651, 453, 256]}, "seebeck_coefficient_by_axis_microvolt_per_K": {"best conducting": {"300 K": [773, 575, 377, 186], "600 K": [826, 627, 429, 230], "900 K": [849, 650, 452, 252]}, "second": {"300 K": [811, 612, 414, 215], "600 K": [846, 647, 449, 248], "900 K": [873, 674, 476, 277]}, "third": {"300 K": [792, 594, 397, 209], "600 K": [852, 653, 455, 256], "900 K": [882, 684, 486, 287]}}, "conductivity_over_relaxation_time_1e18_per_ohm_m_s": {"300 K": [0.0048, 0.048, 0.48, 4.5], "600 K": [0.0035, 0.035, 0.35, 3.3], "900 K": [0.0027, 0.027, 0.27, 2.6]}, "conductivity_over_relaxation_time_by_axis_1e18_per_ohm_m_s": {"best conducting": {"300 K": [0.0094, 0.094, 0.93, 8.5], "600 K": [0.0064, 0.064, 0.64, 6.0], "900 K": [0.0047, 0.047, 0.47, 4.5]}, "second": {"300 K": [0.0029, 0.029, 0.29, 2.9], "600 K": [0.0024, 0.024, 0.24, 2.4], "900 K": [0.002, 0.02, 0.2, 1.9]}, "third": {"300 K": [0.0021, 0.021, 0.21, 2.0], "600 K": [0.0017, 0.017, 0.17, 1.6], "900 K": [0.0014, 0.014, 0.14, 1.4]}}, "fermi_level_below_the_valence_band_top_eV": {"300 K": [-0.17, -0.11, -0.05, 0.02], "600 K": [-0.4, -0.28, -0.16, -0.04], "900 K": [-0.65, -0.47, -0.29, -0.1]}, "conductivity_mass_in_electron_masses": {"300 K": [5.9, 5.9, 5.9, 6.3], "600 K": [8.0, 8.0, 8.1, 8.5], "900 K": [10, 10, 10, 11]}, "seebeck_mass_in_electron_masses": {"300 K": [9.4, 9.4, 9.4, 9.2], "600 K": [7.0, 7.0, 7.0, 6.7], "900 K": [5.7, 5.7, 5.7, 5.5]}, "highest_power_factor_over_relaxation_time_1e10_W_per_m_K2_s": {"300 K": 17, "600 K": 19, "900 K": 18}, "doping_at_that_power_factor_per_cm3": {"300 K": 1e+21, "600 K": 1e+21, "900 K": 1e+21}, "seebeck_coefficient_at_that_power_factor_microvolt_per_K": {"300 K": 196, "600 K": 238, "900 K": 264}, "gap_of_these_bands_eV": 4.64}, "structure": {"cell": {"a": 5.527, "b": 5.814, "c": 9.692, "beta": 124.47}, "sites": [["Ca", "2a", 0, 0, 0], ["Ca", "4e", 0.2265, 0.0585, 0.7431], ["W", "2d", 0.5, 0, 0.5], ["O", "4e", 0.1658, 0.1754, 0.4497], ["O", "4e", 0.2609, 0.7251, 0.4279], ["O", "4e", 0.3911, 0.0546, 0.2753]], "relaxed_in": "r²SCAN", "starting_structure": "a measured one from the Crystallography Open Database"}, "ground_state": {"method": "r²SCAN", "program": "dft", "energy_above_hull_meV_per_atom": 8, "magnetic_order": "none"}, "notes_on_the_results": {"notes": ["The holes are so heavy that they may hop rather than move in bands, which the calculation assumes.", "The bands are r²SCAN's, corrected by a fit to HSE06's own levels at 38 k-points. Near the edges the fit misses a point that is left out of it by about 4 meV, on average.", "The bands have a gap of 4.64 eV, against a gap of 3.56 eV in r²SCAN with spin–orbit coupling.", "Within 0.3 eV of their top, the valence bands have maxima at the zone-boundary point k = (0.5, 0, 0) (one valley), at the zone-boundary point k = (0, 0.5, 0.5) (one valley, 0.04 eV lower), at the zone-boundary point k = (0.5, 0, 0) (one valley, 0.07 eV lower), at the zone-boundary point k = (0.5, 0, 0) (one valley, 0.20 eV lower) and further off at other points. Here k is in the reciprocal axes of the conventional cell. Valleys with a barrier of under 15 meV between them count as one.", "The highest power factor is sought among the dopings of 10¹⁷ to 10²¹ per cm³ that give the coefficient the carriers' own sign, and leave the Fermi level within 0.5 eV of the gap. At 300, 600 and 900 K it is still rising at one of those limits.", "The remaining notes are on the crystal's structure and ground state.", "The crystal lies 8 meV per atom above another structure of this formula, one from the Materials Project in space group R-3."]}, "run_times": {"this_property": ["r²SCAN+SOC single point with band energies, 4 runs (20 atoms, 36 k-points): from 32 s (bands at 8 k-points) to 3.8 min (bands at 86 k-points) on 16 vCPUs, summing to 7.6 min.", "Gaussian-process model of a hybrid's correction to the bands, 3 runs: 1 to 3 s each on 4 vCPUs (AMD EPYC), summing to 6 s.", "HSE06+SOC single point with band energies, 3 runs (20 atoms, 18 k-points, light settings): from 8.7 min (bands at 12 k-points) to 15 min (bands at 9 k-points) on 16 vCPUs, summing to 36 min.", "BoltzTraP2, band interpolation and Boltzmann transport (20 atoms, 21 bands, 179 irreducible k-points): 8 s on 4 vCPUs (AMD EPYC).", "BoltzTraP2, band interpolation and search for valleys (20 atoms, 21 bands, 179 irreducible k-points): 3 s on 4 vCPUs (AMD EPYC).", "Together these used 12 vCPU-hours."]}}